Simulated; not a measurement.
{"series": "Wet etching by HF, with 1 further water molecule: M(OH)₂ with two M′H₃ groups, one of which leaves", "what_changes": "the elements M and M′", "about": "These values are gathered from the members' own records, and the series may have further members that aren't given here. A pair of members is compared in the methods that have both. The methods disagree on it if two put it in opposite orders, each by more than any stated margin, and it's otherwise too close to tell if one is within that margin. Signs are counted likewise. A percentage is null where the mean size is within the margin. Agreement between methods doesn't show that they're right.", "quantities": [{"quantity": "the free-energy barrier at 25 °C, in kJ/mol, as the largest rise from the separate reactants, their complex or an intermediate", "methods_and_checks": ["Each cluster is a free molecule, whose name gives the bond that breaks after a dash, or as atoms 1 and 2 of its SMILES, and one step's rate isn't a film's etch rate. The functionals' values are def2-TZVPD single points by PySCF 2.15.1, in SMD water unless another continuum is named, on B3LYP-D4's structures, which a learned potential proposed, and with B3LYP-D4's vibrations. Any CCSD(T) is Psi4 1.11's DLPNO, with MP2's correction to the basis limit and ωB97M-V's solvation. The separate reactants are the cluster alone, and the etchant with its waters, each at 1 mol/L but for water, which is pure. Every method's barrier is along the path whose top is the lowest found by ωB97M-V, though it may start from a minimum beside that path, and every method's highest free energy is on that same path, which needn't be the lowest by the other methods. These calculations missed their check against measurements. ωB97M-V's barriers are 13 kJ/mol (17%) off on average for molecules in water, and order 49 of 53 clearly different pairs rightly, but its differences are about as far off as the measured ones are large. Against films' etch rates it's 27 kJ/mol (30%) off for Si, Ge and their compounds, and 44 (54%) too low for metals' oxides. It orders only 24 of 35 clear pairs of films rightly, and wrongly makes nitride faster than silica in dilute HF, and Ge slower than Si in H₂O₂."], "members": [{"member": "Si(SiH₃)(OH)₂–SiH₃", "note": "Associative.", "ωB97M-V": 88.6, "PBE0-D3(BJ)": 93.6, "r²SCAN-D4": 85.2, "LC-ωPBE-D3(BJ)": 108.0, "CCSD(T)": 101.5, "ωB97M-V in C-PCM": 102.6}, {"member": "Si(GeH₃)(OH)₂–GeH₃", "note": "Associative.", "ωB97M-V": 78.7, "PBE0-D3(BJ)": 83.1, "r²SCAN-D4": 72.4, "LC-ωPBE-D3(BJ)": 93.8, "ωB97M-V in C-PCM": 85.1}, {"member": "Ge(SiH₃)(OH)₂–SiH₃", "note": "Direct.", "ωB97M-V": 192.2, "PBE0-D3(BJ)": 186.9, "r²SCAN-D4": 168.5, "LC-ωPBE-D3(BJ)": 198.7, "CCSD(T)": 203.5, "ωB97M-V in C-PCM": 194.1}, {"member": "Ge(GeH₃)(OH)₂–GeH₃", "note": "Direct.", "ωB97M-V": 176.7, "PBE0-D3(BJ)": 177.3, "r²SCAN-D4": 166.6, "LC-ωPBE-D3(BJ)": 197.9, "ωB97M-V in C-PCM": 192.3}], "agreement": {"margin": 4.0, "all methods": {"on_each_member's_sign": {"agree": 4, "disagree": 0}, "on_each_pair's_order": {"agree": 5, "disagree": 0, "too_close_to_tell": 1}}, "PBE0-D3(BJ) against ωB97M-V": {"on_each_member's_sign": {"agree": 4, "disagree": 0}, "on_each_pair's_order": {"agree": 6, "disagree": 0}, "mean_difference": 1.18, "mean_absolute_difference_as_percent_of_the_mean_size": 2.9, "mean_absolute_difference_in_changes_between_members_as_percent_of_their_mean_size": 8.1}, "r²SCAN-D4 against ωB97M-V": {"on_each_member's_sign": {"agree": 4, "disagree": 0}, "on_each_pair's_order": {"agree": 5, "disagree": 0, "too_close_to_tell": 1}, "mean_difference": -10.9, "mean_absolute_difference_as_percent_of_the_mean_size": 8.1, "mean_absolute_difference_in_changes_between_members_as_percent_of_their_mean_size": 15.1}, "LC-ωPBE-D3(BJ) against ωB97M-V": {"on_each_member's_sign": {"agree": 4, "disagree": 0}, "on_each_pair's_order": {"agree": 5, "disagree": 0, "too_close_to_tell": 1}, "mean_difference": 15.6, "mean_absolute_difference_as_percent_of_the_mean_size": 11.6, "mean_absolute_difference_in_changes_between_members_as_percent_of_their_mean_size": 11.3}, "ωB97M-V in C-PCM against ωB97M-V": {"on_each_member's_sign": {"agree": 4, "disagree": 0}, "on_each_pair's_order": {"agree": 5, "disagree": 0, "too_close_to_tell": 1}, "mean_difference": 9.48, "mean_absolute_difference_as_percent_of_the_mean_size": 7.1, "mean_absolute_difference_in_changes_between_members_as_percent_of_their_mean_size": 11.4}, "CCSD(T) against ωB97M-V": {"on_each_member's_sign": {"agree": 2, "disagree": 0}, "on_each_pair's_order": {"agree": 1, "disagree": 0}, "mean_difference": 12.1, "mean_absolute_difference_as_percent_of_the_mean_size": 8.6, "mean_absolute_difference_in_changes_between_members_as_percent_of_their_mean_size": 1.5}}}, {"quantity": "the path's highest free energy above the separate reactants at 25 °C, in kJ/mol", "methods_and_checks": ["Each cluster is a free molecule, whose name gives the bond that breaks after a dash, or as atoms 1 and 2 of its SMILES, and one step's rate isn't a film's etch rate. The functionals' values are def2-TZVPD single points by PySCF 2.15.1, in SMD water unless another continuum is named, on B3LYP-D4's structures, which a learned potential proposed, and with B3LYP-D4's vibrations. Any CCSD(T) is Psi4 1.11's DLPNO, with MP2's correction to the basis limit and ωB97M-V's solvation. The separate reactants are the cluster alone, and the etchant with its waters, each at 1 mol/L but for water, which is pure. Every method's barrier is along the path whose top is the lowest found by ωB97M-V, though it may start from a minimum beside that path, and every method's highest free energy is on that same path, which needn't be the lowest by the other methods. These calculations missed their check against measurements. ωB97M-V's barriers are 13 kJ/mol (17%) off on average for molecules in water, and order 49 of 53 clearly different pairs rightly, but its differences are about as far off as the measured ones are large. Against films' etch rates it's 27 kJ/mol (30%) off for Si, Ge and their compounds, and 44 (54%) too low for metals' oxides. It orders only 24 of 35 clear pairs of films rightly, and wrongly makes nitride faster than silica in dilute HF, and Ge slower than Si in H₂O₂."], "members": [{"member": "Si(SiH₃)(OH)₂–SiH₃", "ωB97M-V": 88.6, "PBE0-D3(BJ)": 93.6, "r²SCAN-D4": 85.2, "LC-ωPBE-D3(BJ)": 108.0, "CCSD(T)": 101.5, "ωB97M-V in C-PCM": 102.6}, {"member": "Si(GeH₃)(OH)₂–GeH₃", "ωB97M-V": 78.7, "PBE0-D3(BJ)": 83.1, "r²SCAN-D4": 72.4, "LC-ωPBE-D3(BJ)": 93.8, "ωB97M-V in C-PCM": 85.1}, {"member": "Ge(SiH₃)(OH)₂–SiH₃", "ωB97M-V": 192.2, "PBE0-D3(BJ)": 186.9, "r²SCAN-D4": 168.5, "LC-ωPBE-D3(BJ)": 198.7, "CCSD(T)": 203.5, "ωB97M-V in C-PCM": 194.1}, {"member": "Ge(GeH₃)(OH)₂–GeH₃", "ωB97M-V": 176.7, "PBE0-D3(BJ)": 177.3, "r²SCAN-D4": 166.6, "LC-ωPBE-D3(BJ)": 197.9, "ωB97M-V in C-PCM": 192.3}], "agreement": {"margin": 4.0, "all methods": {"on_each_member's_sign": {"agree": 4, "disagree": 0}, "on_each_pair's_order": {"agree": 5, "disagree": 0, "too_close_to_tell": 1}}, "PBE0-D3(BJ) against ωB97M-V": {"on_each_member's_sign": {"agree": 4, "disagree": 0}, "on_each_pair's_order": {"agree": 6, "disagree": 0}, "mean_difference": 1.18, "mean_absolute_difference_as_percent_of_the_mean_size": 2.9, "mean_absolute_difference_in_changes_between_members_as_percent_of_their_mean_size": 8.1}, "r²SCAN-D4 against ωB97M-V": {"on_each_member's_sign": {"agree": 4, "disagree": 0}, "on_each_pair's_order": {"agree": 5, "disagree": 0, "too_close_to_tell": 1}, "mean_difference": -10.9, "mean_absolute_difference_as_percent_of_the_mean_size": 8.1, "mean_absolute_difference_in_changes_between_members_as_percent_of_their_mean_size": 15.1}, "LC-ωPBE-D3(BJ) against ωB97M-V": {"on_each_member's_sign": {"agree": 4, "disagree": 0}, "on_each_pair's_order": {"agree": 5, "disagree": 0, "too_close_to_tell": 1}, "mean_difference": 15.6, "mean_absolute_difference_as_percent_of_the_mean_size": 11.6, "mean_absolute_difference_in_changes_between_members_as_percent_of_their_mean_size": 11.3}, "ωB97M-V in C-PCM against ωB97M-V": {"on_each_member's_sign": {"agree": 4, "disagree": 0}, "on_each_pair's_order": {"agree": 5, "disagree": 0, "too_close_to_tell": 1}, "mean_difference": 9.48, "mean_absolute_difference_as_percent_of_the_mean_size": 7.1, "mean_absolute_difference_in_changes_between_members_as_percent_of_their_mean_size": 11.4}, "CCSD(T) against ωB97M-V": {"on_each_member's_sign": {"agree": 2, "disagree": 0}, "on_each_pair's_order": {"agree": 1, "disagree": 0}, "mean_difference": 12.1, "mean_absolute_difference_as_percent_of_the_mean_size": 8.6, "mean_absolute_difference_in_changes_between_members_as_percent_of_their_mean_size": 1.5}}}, {"quantity": "the free energy of the whole reaction with the neutral reagent, between separate molecules with no explicit water at 25 °C, in kJ/mol", "methods_and_checks": ["Each cluster is a free molecule, whose name gives the bond that breaks after a dash, or as atoms 1 and 2 of its SMILES, and one step's rate isn't a film's etch rate. The functionals' values are def2-TZVPD single points by PySCF 2.15.1, in SMD water unless another continuum is named, on B3LYP-D4's structures, which a learned potential proposed, and with B3LYP-D4's vibrations. Any CCSD(T) is Psi4 1.11's DLPNO, with MP2's correction to the basis limit and ωB97M-V's solvation. The separate reactants are the cluster alone, and the etchant with its waters, each at 1 mol/L but for water, which is pure.", "Against eight measured equilibria, ωB97M-V's net reactions are 28 kJ/mol (109%) too favourable for the four in which HF replaces a borate's OH, and 6 (47%) off on average for the rest.", "Against the NBS tables (Wagman et al., J. Phys. Chem. Ref. Data 11, Suppl. 2, 1982), ωB97M-V in SMD hydrates a lone HF 14 kJ/mol (43%) too weakly, and a water 4 kJ/mol (16%) too strongly, which by itself makes the side with HF too high."], "members": [{"member": "Si(SiH₃)(OH)₂–SiH₃", "ωB97M-V": -163.4, "PBE0-D3(BJ)": -140.1, "r²SCAN-D4": -158.7, "LC-ωPBE-D3(BJ)": -147.7, "CCSD(T)": -158.3, "ωB97M-V in C-PCM": -165.0}, {"member": "Si(GeH₃)(OH)₂–GeH₃", "ωB97M-V": -146.1, "PBE0-D3(BJ)": -128.3, "r²SCAN-D4": -145.7, "LC-ωPBE-D3(BJ)": -135.7, "CCSD(T)": -141.7, "ωB97M-V in C-PCM": -146.4}, {"member": "Ge(SiH₃)(OH)₂–SiH₃", "ωB97M-V": -73.9, "PBE0-D3(BJ)": -56.6, "r²SCAN-D4": -72.8, "LC-ωPBE-D3(BJ)": -64.5, "CCSD(T)": -65.0, "ωB97M-V in C-PCM": -73.4}, {"member": "Ge(GeH₃)(OH)₂–GeH₃", "ωB97M-V": -57.6, "PBE0-D3(BJ)": -43.6, "r²SCAN-D4": -58.6, "LC-ωPBE-D3(BJ)": -52.6, "CCSD(T)": -48.6, "ωB97M-V in C-PCM": -55.9}], "agreement": {"margin": 4.0, "all methods": {"on_each_member's_sign": {"agree": 4, "disagree": 0}, "on_each_pair's_order": {"agree": 6, "disagree": 0}}, "PBE0-D3(BJ) against ωB97M-V": {"on_each_member's_sign": {"agree": 4, "disagree": 0}, "on_each_pair's_order": {"agree": 6, "disagree": 0}, "mean_difference": 18.1, "mean_absolute_difference_as_percent_of_the_mean_size": 16.4, "mean_absolute_difference_in_changes_between_members_as_percent_of_their_mean_size": 7.3}, "r²SCAN-D4 against ωB97M-V": {"on_each_member's_sign": {"agree": 4, "disagree": 0}, "on_each_pair's_order": {"agree": 6, "disagree": 0}, "mean_difference": 1.3, "mean_absolute_difference_as_percent_of_the_mean_size": 1.6, "mean_absolute_difference_in_changes_between_members_as_percent_of_their_mean_size": 4.6}, "LC-ωPBE-D3(BJ) against ωB97M-V": {"on_each_member's_sign": {"agree": 4, "disagree": 0}, "on_each_pair's_order": {"agree": 6, "disagree": 0}, "mean_difference": 10.1, "mean_absolute_difference_as_percent_of_the_mean_size": 9.2, "mean_absolute_difference_in_changes_between_members_as_percent_of_their_mean_size": 8.5}, "CCSD(T) against ωB97M-V": {"on_each_member's_sign": {"agree": 4, "disagree": 0}, "on_each_pair's_order": {"agree": 6, "disagree": 0}, "mean_difference": 6.85, "mean_absolute_difference_as_percent_of_the_mean_size": 6.2, "mean_absolute_difference_in_changes_between_members_as_percent_of_their_mean_size": 4.5}, "ωB97M-V in C-PCM against ωB97M-V": {"on_each_member's_sign": {"agree": 4, "disagree": 0}, "on_each_pair's_order": {"agree": 6, "disagree": 0}, "mean_difference": 0.075, "mean_absolute_difference_as_percent_of_the_mean_size": 0.9, "mean_absolute_difference_in_changes_between_members_as_percent_of_their_mean_size": 2.7}}}]}